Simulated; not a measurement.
{"formula": "SrRhAlSi2", "space_group": "I-4m2", "property": "orbital make-up of the electronic states", "method": {"name": "r²SCAN, with Löwdin's projections of the states", "program": "our DFT code", "known_error": "In our tests on 61 crystals, our DFT code and VASP agreed within 0.05 eV on a centre and 1 point on a share nine times in ten, but another choice of orbitals often changes a share by 10 to 60% of itself, and typically moves a centre by 0.1 eV, or by 0.3 for an early metal's d and 0.7 for a metal's p."}, "notes": ["Our DFT code projects the states on free atoms' orbitals, made orthogonal by Löwdin's method, and our own script averages over energy, so counts and shares are approximate.", "A shell's centre is the mean energy of the middle 80% of its filled states, over all its element's atoms, and its marks are the means around their 10% and 90% points. Its count includes its share of the bonds, so a formally empty shell has one too.", "Energies are from the Fermi level, and states are counted down to −12 eV, or −17 for Al 3p and Si 3p. A shell may have gaps between its marks, so its centre is a mean and needn't be a level. Weight in a distant band can pull a mark far out, and the centre too.", "Densities of states are of both spins, and are converged to about 5%, except beside narrow peaks and in dips. Those at the Fermi level are averaged over about 0.1 eV, so beside a steep edge they take in its tail.", "The rest of the states lies in shells that aren't named, such as most elements' outer s, or in no orbital, as between the atoms. Most metals' empty p shells aren't projected on, so their neighbours' counts and shares take in part of that weight.", "The empty d shell of Sr is projected on for the shares, and not for the counts.", "The d shell of Sr is wide enough to take in part of the neighbours' states, so its weight at the Fermi level can be too high."], "structure": {"cell": {"a": 4.104, "c": 10.751}, "sites": [["Sr", "2a", 0, 0, 0], ["Rh", "2c", 0, 0.5, 0.25], ["Al", "2d", 0, 0.5, 0.75], ["Si", "4e", 0, 0, 0.3821]], "relaxed_in": "r²SCAN", "starting_structure": "a calculated one from the Alexandria database"}, "values": {"filled_shells": {"Rh 4d": {"electrons_per_atom": 8.5, "centre_eV": -2.6, "lower_mark_eV": -4.6, "upper_mark_eV": -0.8}, "Al 3p": {"electrons_per_atom": 2.2, "centre_eV": -4.24, "lower_mark_eV": -9.0, "upper_mark_eV": -1.1}, "Si 3p": {"electrons_per_atom": 3.2, "centre_eV": -3.21, "lower_mark_eV": -6.4, "upper_mark_eV": -0.7}}, "states_at_the_fermi_level_per_eV_per_atom": 0.27, "mean_states_per_eV_per_atom_in_ranges_from_the_fermi_level": {"−1.5 to 0 eV": 0.58, "−0.3 to 0 eV": 0.44, "0 to 0.3 eV": 0.24, "0 to 1.5 eV": 0.24}, "shares_at_the_fermi_level_percent": {"Rh 4d": 34, "Si 3p": 31, "Sr 4d": 20, "Al 3p": 6, "the rest": 10}, "states_at_the_fermi_level_per_eV_per_atom_of_its_element": {"Sr 4d": 0.26, "Rh 4d": 0.45, "Al 3p": 0.084, "Si 3p": 0.21}}, "ground_state": {"method": "r²SCAN", "program": "our DFT code", "energy_above_hull_meV_per_atom": 63, "magnetic_order": "none"}, "notes_on_the_results": {"notes": ["Within 1.5 eV of the Fermi level the density of states, per eV and atom and averaged over about 0.1 eV, is highest (0.88) at the lower end of that range. Within 1.5 eV of the Fermi level it is lowest (0.17) at +1.15 eV."]}, "run_times": {"this_property": ["Our DFT code, r²SCAN single point with density of states, 2 runs (5 atoms, 9×9×9 k-mesh, 17×17×17 k-mesh for the density of states): 37 to 38 s each on 4 vCPUs (AMD EPYC).", "Of these, the runs added for the analysis of the shells (methods run: r²SCAN) used 2.5 vCPU-minutes.", "Of these, the runs added for the analysis of the Fermi level (methods run: r²SCAN) used 2.5 vCPU-minutes.", "A calculation may also rest on runs that weren't added for it."]}}